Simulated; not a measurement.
{"fragment": "SiI", "formula": "SiI", "face": "tetragonal MoSi₂(110)", "about": "Part of a network of reactions for the thermal atomic layer deposition of MoSi2 on itself. The slab was cut from the crystal at rev-vdW-DF2's lattice (a = 3.215, c = 7.867 Å), and is 6.8 Å thick, with its lowest 50% of atoms held and Mo and Si outermost. In rev-vdW-DF2 its surface energy is 8% above that of the lowest face that was tried, (112), at chemical potentials midway between those of the film's equilibria with its two neighbouring solids. In rev-vdW-DF2's tests of this slab with Cl, CO and an adatom, a finer k-mesh than the energies' moved an energy of adsorption by up to 0.005 eV (0.2%), a wider cell (where the site was the same) by 0.007 eV (0.3%), and more held layers by 0.04 eV (2.1%), where the percentages are of those energies' mean size. The film is taken to be this form of the crystal, though it may grow in another, or be amorphous.", "method": "Plane-wave PAW DFT. rev-vdW-DF2 made the structures and vibrations, from starts that learned potentials proposed, and r²SCAN+rVV10, optB88-vdW and RPBE are single points on those structures. optB88-vdW is close kin to rev-vdW-DF2, so their agreement shows little, and RPBE has no dispersion, so it binds large fragments too weakly. A star marks what is adsorbed. Each fragment is alone in its cell on a clean face, where a film that grows is crowded and rough. Energies are electronic, with no zero-point energy unless they say so. The slab is Mo28Si56, with its lowest 42 atoms held, in a cell of 1.25 nm² by 25 Å, with a dipole correction. Its k-mesh is 2×2 shifted for structures and 3×3 for energies, which are extrapolated from a Gaussian smearing of 0.2 eV. Each energy had a search for lower electronic states. rev-vdW-DF2's also tested for a magnet, and the other methods have spin only where it found one. Free molecules and solids were relaxed in rev-vdW-DF2 too, in cells and meshes of their own, and each method has one cutoff for them and the slab. Atoms count as bonded within 1.22 times the sum of their covalent radii plus 0.1 Å, and hollows of different stacking aren't told apart. Wavenumbers are with the slab held still, so by the reduced mass the stretch of a bond to one of its atoms is too low, by up to about half where that atom is much the lighter.", "search": "The learned potential PET-MAD relaxed 40 starts, which were made by docking it at random sites. It then tried 16 changes to the lowest. Another learned potential relaxed 48 more starts. DFT relaxed 4 of the proposed structures.", "known_errors": ["Against 9 binding energies of H, O and small molecules on Ru, Rh and Ir, derived from measurements, the mean absolute error was 0.33 eV (29% of the mean size) in rev-vdW-DF2, 0.49 (43%) in r²SCAN+rVV10, 0.33 (29%) in optB88-vdW and 0.29 (25%) in RPBE. In rev-vdW-DF2, all of them were too strong. RPBE's error is mostly that of NH₃ and two alkanes, which it binds too weakly or not at all. In rev-vdW-DF2, 7 differences between them of over 0.2 eV (0.61 on average) were 25% off, and 100% had the right sign. So rev-vdW-DF2 missed our pass mark (0.2 eV and 25%, with differences under 50% off and 85% right in sign). Trends between faces are barely tested. No measured case had a halogen, a precursor or a large ligand, or was on Mo or a compound.", "A random 75 early fragments were searched again, about three times as hard and from another seed. In rev-vdW-DF2 that found a state over 0.1 eV lower (3% of a mean formation energy) in 6 of them, by at most 0.8 eV. The larger ones among them had had about 50 to 65 starts on PET-MAD, where later ones have 112."], "first_starts_that_became_something_else_on_PET-MAD": {"I* + Si*": 37}, "formation_energy_eV": {"reaction": "SiH4(g) + HI(g) → SiI* + 2.5 H2(g)", "rev-vdW-DF2": -1.94, "r²SCAN+rVV10": -1.88, "optB88-vdW": -1.86, "RPBE": -1.19, "range": "0.75 eV, 44% of their mean size (0.08 eV without RPBE)", "signs": "agree"}, "in_rev-vdW-DF2": {"bonded": "Si to 2 Mo and 2 Si; I to 1 Mo", "bonds_to_the_slab_Å": {"Si1–Si(s)": [2.31, 2.31], "Si1–Mo(s)": [2.91, 3.01], "I2–Mo(s)": [2.86]}, "own_bonds_Å": {"Si1–I2": 2.76}, "bader_charge_e": -0.21, "bader_charges_e": {"Si1": 0.13, "I2": -0.34}, "work_function_eV": {"clean": 4.45, "with_it": 4.65}, "d_band_centre_of_the_bonded_atoms_when_clean_eV": -0.11, "largest_move_of_a_slab_atom_Å": 0.16, "wavenumbers_cm-1": "28 41 103 170 247 312", "poses_and_their_eV_above_it_on_the_structures_mesh": [["Si to 2 Mo and 2 Si; I to 1 Mo", 0.0], ["Si to 2 Mo and 2 Si", 0.27]], "structure_Å": "Si1 0.00 0.00 1.83; I2 -0.50 -2.52 2.84; Si(s) 1.38 -0.37 0.02; Si(s) -1.43 0.18 0.02; Mo(s) -0.45 -2.33 -0.01; Mo(s) 0.41 2.17 -0.07"}, "doubts": ["Some of these results are doubtful; see the notes after them."], "notes_on_the_results": {"doubts": ["In DFT 1 of its 4 starts didn't stay whole, and the lowest of those became I* + Si*, so this minimum may be a high and short-lived one, whose energy is no guide to how strongly the face binds it."]}, "run_times": ["a search for a fragment's poses with the learned potential PET-MAD (86 atoms): 162 s on 16 vCPUs (AMD EPYC).", "relaxations with a learned potential, and not DFT (86 atoms): 8 s on one shared H100.", "rev-vdW-DF2 relaxation of a slab, 5 runs (84 to 86 atoms): 23 to 177 s each on 16 vCPUs (AMD EPYC, Intel Xeon).", "rev-vdW-DF2 single point on a slab, with a search for lower electronic states, 3 runs (84 to 86 atoms): 23 to 470 s each on 16 vCPUs (AMD EPYC, Intel Xeon).", "r²SCAN+rVV10 single point on a slab, with a search for lower electronic states, 2 runs (84 to 86 atoms): 89 to 100 s each on 16 vCPUs (AMD EPYC).", "optB88-vdW single point on a slab, with a search for lower electronic states, 2 runs (84 to 86 atoms): 34 to 98 s each on 16 vCPUs (AMD EPYC, Intel Xeon).", "RPBE single point on a slab, with a search for lower electronic states, 2 runs (84 to 86 atoms): 35 to 37 s each on 16 vCPUs (AMD EPYC).", "rev-vdW-DF2 force constants of an adsorbate by finite differences in the DFT code (86 atoms): 327 s on 16 vCPUs (Intel Xeon)."]}